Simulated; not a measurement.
{"formula": "K3NbO(HF2)F5", "space_group": "C2/c", "property": "orbital make-up of the electronic states", "method": {"name": "r²SCAN, with Löwdin's projections of the states", "program": "our DFT code", "known_error": "In our tests on 61 crystals, our DFT code and VASP agreed within 0.05 eV on a centre and 1 point on a share nine times in ten, but another choice of orbitals often changes a share by 10 to 60% of itself, and typically moves a centre by 0.1 eV, or by 0.3 for an early metal's d and 0.7 for a metal's p."}, "notes": ["Our DFT code projects the states on free atoms' orbitals, made orthogonal by Löwdin's method, and our own script averages over energy, so counts and shares are approximate.", "A shell's centre is the mean energy of the middle 80% of its filled states, over all its element's atoms, and its marks are the means around their 10% and 90% points. Its count includes its share of the bonds, so a formally empty shell has one too.", "What a shell has below the lowest energy that is counted, as in the 2s bands of N, O and F, is left out, so its count can be short.", "Energies are from the valence-band top, and states are counted down to −12 eV, or −17 for K 3p. A shell may have gaps between its marks, so its centre is a mean and needn't be a level. Weight in a distant band can pull a mark far out, and the centre too.", "The shares of the highest filled and the lowest empty state are means over any states that are degenerate with them. Those within 0.3 eV can differ, since a flatter band nearby can outweigh that state.", "The rest of the states lies in shells that aren't named, such as most elements' outer s, or in no orbital, as between the atoms. Most metals' empty p shells aren't projected on, so their neighbours' counts and shares take in part of that weight.", "The remaining notes are on the crystal's structure and ground state.", "In a wide-gap oxide of Ti, V, Nb, Ta, Mo or W, the gap in r²SCAN is typically 0 to 15% below the measured edge of absorption, by our tests."], "structure": {"cell": {"a": 8.86, "b": 13.758, "c": 6.832, "beta": 92.94}, "sites": [["K", "4e", 0, 0.1459, 0.25], ["K", "8f", 0.2224, 0.3965, 0.2183], ["Nb", "4e", 0, 0.6707, 0.25], ["O", "4e", 0, 0.5438, 0.25], ["H", "4a", 0, 0, 0], ["F", "4e", 0, 0.822, 0.25], ["F", "8f", 0.0341, 0.3128, 0.4691], ["F", "8f", 0.1267, 0.0111, 0.4994], ["F", "8f", 0.2166, 0.3114, 0.8133]], "relaxed_in": "r²SCAN", "starting_structure": "a calculated one from the Materials Project"}, "values": {"filled_shells": {"K 3p": {"electrons_per_atom": 6.0, "centre_eV": -9.8, "lower_mark_eV": -10.1, "upper_mark_eV": -9.6}, "Nb 4d": {"electrons_per_atom": 2.4, "centre_eV": -3.0, "lower_mark_eV": -4.2, "upper_mark_eV": -0.3}, "O 2p": {"electrons_per_atom": 4.7, "centre_eV": -0.38, "lower_mark_eV": -2.3, "upper_mark_eV": 0.0}, "H 1s": {"electrons_per_atom": 0.3, "centre_eV": -5.38, "lower_mark_eV": -5.4, "upper_mark_eV": -5.3}, "F 2p": {"electrons_per_atom": 5.6, "centre_eV": -2.09, "lower_mark_eV": -4.0, "upper_mark_eV": -0.8}}, "shares_within_0.3_eV_of_the_valence_band_top_percent": {"O 2p": 63, "F 2p": 27, "Nb 4d": 7, "the rest": 3}, "shares_within_0.3_eV_of_the_conduction_band_bottom_percent": {"Nb 4d": 76, "F 2p": 19, "the rest": 5}, "shares_of_the_highest_filled_state_percent": {"O 2p": 55, "F 2p": 37, "Nb 4d": 3, "the rest": 5}, "shares_of_the_lowest_empty_state_percent": {"Nb 4d": 74, "F 2p": 19, "the rest": 7}}, "ground_state": {"method": "r²SCAN", "program": "our DFT code", "energy_above_hull_meV_per_atom": 16, "magnetic_order": "none"}, "notes_on_the_results": {"notes": ["The highest energy at which K 3p holds most of the states is −9.58 eV, and the next band begins 4.15 eV above that."]}, "run_times": {"this_property": ["Our DFT code, r²SCAN single point with density of states (26 atoms, 4×4×4 k-mesh, 8×8×8 k-mesh for the density of states): 59 s on 16 vCPUs (AMD EPYC)."]}}